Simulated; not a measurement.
{"formula": "Ho2SiO5", "space_group": "P2_1/c", "property": "barrier to an ion's migration", "of": {"ion": "Ho", "charge": 3, "mechanism": "vacancy", "path": "the easiest"}, "method": {"name": "HSE06 in a supercell, on paths from nudged elastic bands in the learned potential PET-OMat", "program": "Our DFT code, with UPET 0.3.1 and ASE 3.30 for the paths", "known_error": "In our tests on 21 barriers of charged defects in insulators, nearly all of them vacancies, HSE06 missed the measured one by 0.16 eV on average and was too low in 17, where r²SCAN missed by 0.13 eV; none of those had a charge of over 2, for which supercells err more."}, "notes": ["The barrier is the least energy, above the lowest form of one isolated vacancy, at which the hops that were found join into an endless path. The energy to make the vacancy, its binding to other defects, and zero-point motion are left out.", "The potential's own figures come from structures that the learned potential PET-OMat relaxed and DFT didn't. The potential was trained on PBE, and has no notion of charge.", "HSE06 samples the supercell's whole zone with one special k-point.", "Within one search, any second potential only recalculates the energies, with no atom moved, and its figures aren't given here.", "An element's sites are numbered in the order in which the structure lists them.", "The search follows a limited number of forms and hops, and can miss a lower path.", "Fixed settings of the search for hops, unless a run says otherwise: BFGS relaxes the defect's forms to 0.015 eV/Å or for 150 steps, whichever comes first. Each hop is first relaxed halfway along, in up to 5 of the roomiest ways past the atoms in between. Only hops that may bear on a barrier, and a few more, get a band, by one of those ways. Another way gets one only if its middle lies below that band's top, so a lower way can be missed. A band starts with 5 to 9 images between its ends, and has springs of 1 eV/Å² and the improved tangent. FIRE moves it to 0.3 eV/Å or for 25 steps, and then, with its top image climbing and looser limits for the others, to 0.04 eV/Å or for 80 steps. A band that passes a resting place is split there. A top image that hasn't settled is then moved on its own, by BFGS. A hop is given up if its ends relax to other places, if over 0.12 eV/Å is left on its top image, or if an atom jumps over 2.2 Å between images. In a larger cell BFGS relaxes each form and saddle to 0.01 eV/Å or for 110 steps, with a saddle kept from moving along its unstable mode, or along its band if none is found. It counts as lost there if its fastest atom's distance to one of its 4 nearest neighbours changes by over 0.3 Å. Any band still running 120 minutes into the search is stopped, and so is any relaxation at 180 minutes.", "Fixed settings of the denser bands in PET-OMat: up to 12 hops that still have no saddle, and may decide the easiest path or the barrier that was asked for, get such bands from two starts, and keep the lower. Those have 7 to 35 images between their ends, whatever number the run has set, and springs of 5 eV/Å². FIRE moves them whole for up to 250 steps, and only then do their top images climb, by BFGS. They are given up 220 minutes into the search, and in this potential the search's other two limits on time are 180 minutes longer than usual.", "Fixed settings of DFT's correction of a hop: it takes up to 10 quasi-Newton steps, which start from the potential's force constants and move no atom over 0.2 Å. They end once the next is predicted to change the energy by under 0.02 eV, or 0.06 after the last that is allowed, and that change is added. A saddle whose first forces reach 0.15 eV/Å (rms) is also tested by a step off it, if any step is left. HSE06 takes its own such steps after the semilocal functional's, from that one's geometry and force constants wherever it has settled the cell.", "The remaining notes are on the crystal's structure and ground state.", "A real form can lie above another if it is made at high pressure or temperature. DFT can also misrank two forms, as r²SCAN puts rutile above anatase, and hcp Co above bcc.", "Ho is calculated as trivalent, with its 4f electrons held in the core, so their moment and levels are left out. Its PAW file is pslibrary's, regenerated with an added f projector that was set by agreement with VASP.", "The gap in r²SCAN is usually too narrow, but the 4f levels that are left out, above all Pr's and Tb's, can really lie inside a wide gap, and make the real one narrower still."], "caution": "Some of these results are doubtful; see the notes after them.", "structure": {"cell": {"a": 9.008, "b": 6.806, "c": 6.653, "beta": 105.77}, "sites": [["Ho", "4e", 0.0286, 0.125, 0.232], ["Ho", "4e", 0.3745, 0.139, 0.0573], ["Si", "4e", 0.2993, 0.5893, 0.0259], ["O", "4e", 0.1141, 0.1184, 0.9391], ["O", "4e", 0.1142, 0.6357, 0.9908], ["O", "4e", 0.2916, 0.0716, 0.3372], ["O", "4e", 0.3749, 0.0508, 0.7248], ["O", "4e", 0.3953, 0.7153, 0.5187]], "relaxed_in": "r²SCAN", "starting_structure": "a measured one from the Crystallography Open Database"}, "values": {"barrier_eV": 2.37, "path_crosses_the_crystal": "in the bc plane", "hops_calculated_in_DFT": [{"between": "Ho1 and Ho1", "length_Å": 3.46, "saddle_above_the_lowest_form_eV": 2.37}], "energy_above_the_lowest_form_eV": {"Ho1": 0.0, "Ho2": 0.83}, "neighbours_of_the_moving_ion": {"at_the_limiting_saddle": "3 O at 2.02 to 2.28 Å, 3 more O at 2.48 to 2.70 Å and 2 Si at 2.98 to 3.04 Å", "nearest_other_atom_there": "Ho at 3.23 Å", "nearest_O_there_had_they_not_moved": "1.53 to 2.18 Å", "nearest_O_when_it_is_on_its_lattice_site": "7 at 2.21 to 2.52 Å"}, "by_the_learned_potential_alone": {"barrier_without_size_correction_eV": null, "energies_along_the_limiting_hop_without_size_correction_eV": [0.92, 0.99, 1.23, 1.57, 0.7, 1.16, 1.91, 1.48, 0.41, 0.01, 0.02, 0.44, 0.92, 0.92], "limiting_hop_bows_by_Å": 0.6}}, "ground_state": {"method": "r²SCAN", "program": "our DFT code", "energy_above_hull_meV_per_atom": 11, "magnetic_order_without_4f_moments": "none"}, "notes_on_the_results": {"notes": ["The supercell has 64 atoms and repeats every 9.5 Å, with the crystal's lattice held. The vacancy is made by removing Ho³⁺, against a uniform background charge, so no polaron goes with it. A real vacancy may take a lower charge than that. The lattice is r²SCAN's, and HSE06's own could give another barrier. The potential has no notion of charge, so its own energies may be those of another charge.", "As the potential relaxes it in this supercell, without DFT, the vacancy is lowest at Ho1. It is 1.33 eV higher at Ho2. As DFT relaxed Ho1, an atom moved 0.9 Å, so its energy may be another form's.", "The potential, which knows no charge, moves atoms of another element by over 0.7 Å, so DFT also started the charged vacancy without that move. From both starts DFT left those atoms in the same places, to within 0.6 Å, though these needn't be where the potential put them.", "The path that was followed crosses the crystal along b. With other hops, which only the potential followed here and puts no higher than the limiting one, a path crosses the crystal in the bc plane.", "The barrier isn't corrected for the strain between the defect and its periodic copies, which is often worth 0.1 eV. The potential's correction, from a cell of 320 atoms (15.5 Å), wasn't applied, since the potential misses HSE06's energy for a form or saddle here by over 0.2 eV. With the larger cell's energies, the potential's own barrier would go from 1.91 to 2.32 eV. No elastic band was run there, and its forms and saddles were only relaxed again, so one of them may have turned into another. By a sum over point charges, the charge's interaction with its copies makes the barrier too high by about 1.6 eV divided by the static permittivity, which wasn't calculated.", "In the potential, and before any correction for the cell's size, the limiting hop has a resting place on the way, 1.90 eV below the saddle.", "For comparison, r²SCAN by our DFT code puts the limiting saddle 2.40 eV above the same form of the vacancy, in the same supercell, where HSE06 has 2.37.", "On the vacancy as r²SCAN had relaxed it, HSE06 found forces of 0.09 eV/Å (rms), and took 2 steps, which moved atoms by up to 0.03 Å. On the saddle as r²SCAN had relaxed it, HSE06 found forces of 0.14 eV/Å (rms), and took 1 step, which moved atoms by up to 0.05 Å.", "Of 10 candidate hops, the potential has a finished band for 7. The search dropped 1 of the 10 beforehand, for lying over about 5 eV halfway or for sliding to another resting place. With no correction for the cell's size, it has the limiting hop's top at 1.91 eV. The lowest hops that this calculation left to the potential are one from Ho1 to Ho1, of 3.44 Å, with its top at 1.68 eV; one from Ho1 to Ho2, of 4.04 Å, at 3.15 eV; one from Ho2 to Ho2, of 3.20 Å, at 3.23 eV. Those with no finished band include one from Ho1 to Ho2, of 3.61 Å along ⟨2 0 −1⟩, whose roughly relaxed middle lies at 4.04 eV.", "The potential's own barrier has no value, since the vacancy's forms shift against each other by 3.01 eV between supercells of 64 and 320 atoms. Taken as they stand, its energies give 1.91 eV in this supercell.", "The remaining notes are on the crystal's structure and ground state.", "The crystal lies 11 meV per atom above another structure of this formula, one built by analogy with a form of Dy₂SiO₅, in space group C2/c."]}, "run_times": {"this_property": ["Our DFT code, HSE06 single point, 10 runs: from 62 s to 1.9 min (both of those: 63 atoms, 1 k-point, charged cell) on 16 vCPUs (Intel Xeon), summing to 16 min.", "Our DFT code, r²SCAN single point, 37 runs: from 16 s to 27 s (both of those: 63 atoms, 1 k-point, charged cell) on 4 vCPUs (Intel Xeon), summing to 14 min.", "The learned potential PET-OMat, relaxations and nudged elastic bands for a vacancy's hops, then single points of the smaller cell in MACE-MPA-0 (63 atoms, at least 7 paths, minima and saddles relaxed again with 319 atoms): 12 min on 16 vCPUs (AMD EPYC).", "The learned potential PET-OMat, finite-difference Hessian to precondition DFT's steps, 4 runs (63 atoms): 38 to 50 s each on 4 vCPUs, summing to 3.0 min.", "Together these used 8.5 vCPU-hours."]}}